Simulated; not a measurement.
{"material": "AgZn on Si(001)", "family": "metallic compounds on silicon and germanium", "design": {"semiconductor": "Si", "face": "(001)", "contact": "AgZn"}, "name": "AgZn on Si(001)", "semiconductor": "Si", "semiconductor_face": "(001)", "contact": "AgZn", "contact_structure": "relaxed from COD 9008800", "contact_space_group": "Pm-3m", "spin": "none, so any magnetic order is left out", "terminating_element": null, "segregated_element": null, "method": "Periodic cells of alternating semiconductor and contact, each with two interfaces and its own orientation of the contact, which takes the strain. The learned potential PET-MAD chose each cell's endings and arrangement. Our DFT code then relaxed all but the semiconductor's middle in r²SCAN (PAW, 480 eV). A barrier joins r²SCAN's Fermi level to the bulk's HSE06 band edges through the electrostatic potential in that middle, with spin–orbit coupling in the valence edge. It and the interface energy are means of the cell's two interfaces. The interface energy is against the bulk semiconductor and the strained contact, whose strain energy is the learned potential's, at the chemical potentials given, which are in the middle of any range that is left free, and against the pure element for any added atoms. That with no reservoir has each cell at the potentials that favour it least, of those that the two crystals allow. A relaxation has settled once its forces are under 0.12 eV/Å and the next step promises under 0.03 eV, or once they are under 0.35 eV/Å and two steps have gained under 0.03 eV.", "check_against_measurements": {"summary": "This method failed its comparison with measurements on such contacts. Against published barriers of 12 compound contacts on Si and Ge, half of them sputtered nitrides and most with one reading, it was 0.30 eV off (root mean square). The difference between two contacts was 0.36 eV off, which is worse than the 0.26 eV of predicting none, and had the right sign in only 7 of 18 pairs that differ by 0.2 eV or more. Three of the nitrides, including the worst miss, had an amorphous layer at the interface, which the calculation lacks, but it fails without them too. SiGe and interface energies are unchecked. So these values are this method's, and aren't known to be a real contact's.", "properties": {}}, "notes": ["every interface is clean and at 0 K; the search lets the outer 3 to 4 Å of each crystal mix, which for a reactive metal can take up most or all of the contact, as that may be only 11 Å thick", "the search is short and can miss the lowest arrangement, and the barriers have no image lowering or band bending", "the k-mesh is shifted to leave out the zone's centre, so states at a band's very edge aren't sampled; a negative barrier means that the Fermi level lies in the band, and its size is rough", "VASP supplied the band edges' small steps from the k-mesh to the true extrema, and the spin–orbit shift"], "electron_barrier_eV": 0.67, "hole_barrier_eV": 0.45, "hse06_band_gap_eV": 1.12, "interface_energy_J_per_m2": 0.92, "interface_energy_with_no_reservoir_J_per_m2": 0.93, "values_are": "means over the cells", "cells_without_a_result": 0, "barrier_standard_error_eV": 0.07, "barrier_standard_error_is": "from the 0.14 eV by which such a contact's cells usually scatter", "chemical_potentials_against_the_elements_eV": {"Si": 0.0, "Ag": -0.03, "Zn": -0.03}, "cells": [{"contact_face": "(110)", "contact_strains_percent": [6.1, -0.0], "area_angstrom2": 88.8, "formula": "Ag42Si108Zn42", "electron_barrier_eV": 0.7, "hole_barrier_eV": 0.42, "interface_energy_J_per_m2": 0.77, "k_mesh": [4, 2, 1], "largest_force_eV_per_angstrom": 0.044, "relaxation_settled": true, "thickest_mixed_layer_angstrom": 0.0, "contact_atoms": 84, "contact_atoms_over_3.6_angstrom_from_the_semiconductors": 60, "structure_from_the_learned_potential": {"lattice_angstrom": [[7.693, 0.0, 0.0], [0.0, 11.539, 0.0], [2.747, -3.694, 40.067]], "species": ["Zn", "Zn", "Zn", "Zn", "Zn", "Ag", "Zn", "Ag", "Ag", "Ag", "Ag", "Ag", "Ag", "Ag", "Zn", "Zn", "Ag", "Ag", "Ag", "Zn", "Zn", "Ag", "Zn", "Zn", "Si", "Si", "Si", "Si", "Si", "Si", "Si", "Si", "Si", "Si", "Si", "Si", "Si", "Si", "Si", "Si", "Si", "Si", "Si", "Si", "Si", "Si", "Si", "Si", "Si", "Si", "Si", "Si", "Si", "Si", "Si", "Si", "Si", "Si", "Si", "Si", "Si", "Si", "Si", "Si", "Si", "Si", "Si", "Si", "Si", "Si", "Si", "Si", "Si", "Si", "Si", "Si", "Si", "Si", "Si", "Si", "Si", "Si", "Si", "Si", "Si", "Si", "Si", "Si", "Si", "Si", "Si", "Si", "Si", "Si", "Si", "Si", "Si", "Si", "Si", "Si", "Si", "Si", "Si", "Si", "Si", "Si", "Si", "Si", "Si", "Si", "Si", "Si", "Si", "Si", "Si", "Si", "Si", "Si", "Si", "Si", "Si", "Si", "Si", "Si", "Si", "Si", "Si", "Si", "Si", "Si", "Si", "Si", "Ag", "Ag", "Ag", "Zn", "Zn", "Zn", "Zn", "Zn", "Ag", "Zn", "Ag", "Ag", "Zn", "Ag", "Ag", "Zn", "Ag", "Zn", "Zn", "Ag", "Zn", "Zn", "Ag", "Ag", "Zn", "Zn", "Zn", "Zn", "Zn", "Zn", "Ag", "Ag", "Ag", "Ag", "Ag", "Ag", "Zn", "Zn", "Zn", "Zn", "Zn", "Zn", "Ag", "Ag", "Ag", "Ag", "Ag", "Ag", "Zn", "Zn", "Zn", "Zn", "Zn", "Zn", "Ag", "Ag", "Ag", "Ag", "Ag", "Ag"], "cartesian_positions_angstrom": [[4.576, 11.271, -15.949], [7.291, 8.622, -15.655], [4.584, 5.549, -15.76], [2.033, 1.363, -15.682], [2.123, 7.026, -15.7], [4.549, 8.386, -15.909], [7.344, 2.79, -15.526], [2.086, 4.241, -15.724], [7.381, 11.502, -15.632], [4.501, 2.576, -15.768], [7.344, 5.742, -15.49], [2.068, 9.87, -15.608], [5.682, 9.955, -13.828], [5.715, 4.124, -13.733], [5.695, 1.206, -13.83], [5.745, 7.107, -13.784], [3.209, 11.623, -13.603], [0.79, 7.518, -13.484], [3.21, 5.745, -13.312], [3.219, 8.601, -13.484], [3.078, 2.915, -13.425], [0.699, 1.479, -13.268], [0.818, 4.358, -13.372], [0.789, 10.254, -13.28], [7.045, -0.004, -11.534], [4.516, 7.673, -11.517], [6.999, 7.677, -11.484], [4.594, 0.01, -11.519], [4.489, 3.853, -11.482], [7.038, 3.874, -11.468], [7.57, 9.612, -10.226], [3.995, 9.627, -10.251], [7.603, 1.927, -10.234], [3.932, 5.772, -10.212], [4.007, 1.91, -10.219], [7.537, 5.784, -10.181], [1.939, 9.616, -9.018], [1.952, 1.923, -9.003], [1.899, 5.774, -8.98], [5.773, 9.624, -8.721], [5.736, 5.778, -8.701], [5.8, 1.924, -8.719], [1.922, 7.702, -7.579], [1.933, 11.538, -7.589], [1.928, 3.844, -7.577], [5.762, 7.704, -7.393], [5.778, 11.544, -7.397], [5.77, 3.847, -7.396], [3.816, -0.001, -6.128], [3.812, 3.843, -6.123], [3.806, 7.697, -6.121], [0.045, -0.002, -6.128], [0.037, 3.846, -6.124], [0.034, 7.696, -6.125], [3.846, 1.923, -4.76], [3.846, 5.77, -4.76], [3.846, 9.616, -4.76], [0.0, 1.923, -4.76], [0.0, 5.77, -4.76], [0.0, 9.616, -4.76], [5.77, 9.616, -3.4], [5.77, 1.923, -3.4], [5.77, 5.77, -3.4], [1.923, 9.616, -3.4], [1.923, 1.923, -3.4], [1.923, 5.77, -3.4], [5.77, 11.539, -2.04], [5.77, 3.846, -2.04], [5.77, 7.693, -2.04], [1.923, 11.539, -2.04], [1.923, 3.846, -2.04], [1.923, 7.693, -2.04], [0.0, 7.693, -0.68], [0.0, 0.0, -0.68], [0.0, 3.846, -0.68], [3.846, 7.693, -0.68], [3.846, 0.0, -0.68], [3.846, 3.846, -0.68], [0.0, 9.616, 0.68], [0.0, 1.923, 0.68], [0.0, 5.77, 0.68], [3.846, 9.616, 0.68], [3.846, 1.923, 0.68], [3.846, 5.77, 0.68], [1.923, 5.77, 2.04], [1.923, 9.616, 2.04], [1.923, 1.923, 2.04], [5.77, 5.77, 2.04], [5.77, 9.616, 2.04], [5.77, 1.923, 2.04], [1.923, 7.693, 3.4], [1.923, 11.539, 3.4], [1.923, 3.846, 3.4], [5.77, 7.693, 3.4], [5.77, 11.539, 3.4], [5.77, 3.846, 3.4], [3.846, 3.846, 4.76], [3.846, 7.693, 4.76], [3.846, 0.0, 4.76], [0.0, 3.846, 4.76], [0.0, 7.693, 4.76], [0.0, 0.0, 4.76], [3.813, 5.775, 6.126], [3.815, 9.609, 6.128], [3.803, 1.922, 6.115], [7.73, 5.772, 6.125], [7.731, 9.612, 6.127], [7.719, 1.923, 6.124], [5.753, 1.919, 7.39], [5.772, 5.777, 7.399], [5.774, 9.605, 7.403], [1.919, 1.918, 7.569], [1.925, 5.773, 7.58], [1.927, 9.601, 7.583], [5.742, 3.848, 8.701], [5.75, 11.533, 8.709], [5.794, 7.688, 8.744], [1.912, 11.532, 8.98], [1.906, 3.843, 8.98], [1.943, 7.684, 9.022], [7.544, 3.825, 10.181], [7.556, 0.005, 10.19], [3.945, 11.519, 10.217], [3.941, 3.843, 10.213], [4.005, 7.677, 10.25], [7.594, 7.678, 10.278], [6.99, 1.918, 11.455], [4.469, 1.915, 11.476], [4.525, 9.616, 11.514], [7.029, 9.659, 11.522], [4.525, 5.735, 11.529], [7.026, 5.703, 11.522], [0.661, 7.795, 13.067], [3.07, 3.442, 13.343], [3.061, 0.518, 13.326], [0.74, 1.945, 13.399], [0.792, 10.56, 13.391], [0.774, 5.033, 13.405], [3.094, 6.238, 13.482], [3.103, 9.248, 13.515], [5.684, 10.584, 13.704], [5.664, 4.896, 13.786], [5.632, 2.013, 13.764], [5.481, 7.714, 13.86], [7.298, 0.503, 15.433], [7.33, 3.592, 15.449], [2.122, 7.721, 15.528], [7.275, 6.404, 15.466], [7.349, 9.227, 15.564], [2.108, 10.615, 15.635], [2.109, 4.806, 15.598], [2.048, 1.977, 15.74], [4.523, 3.31, 15.841], [4.524, 9.125, 15.939], [4.523, 6.128, 15.942], [4.513, 0.415, 15.896], [6.203, 10.574, 17.668], [6.216, 4.777, 17.689], [3.482, 1.758, 18.027], [0.977, 9.02, 17.874], [3.427, 7.554, 17.98], [0.908, 3.326, 17.877], [3.41, 10.4, 18.037], [3.408, 4.554, 17.958], [0.942, 0.353, 17.834], [6.214, 7.727, 17.686], [0.958, 6.176, 17.782], [6.26, 1.957, 17.604], [5.054, 9.093, 19.741], [5.086, 3.309, 19.742], [2.409, 11.799, 20.099], [7.572, 7.514, 20.101], [2.406, 5.934, 20.019], [7.629, 1.732, 20.092], [2.35, 8.726, 20.157], [2.356, 3.05, 20.12], [7.642, 10.414, 20.125], [5.074, 6.193, 19.77], [7.587, 4.644, 20.176], [5.121, 0.462, 19.813], [3.829, 7.478, 22.071], [3.742, 1.768, 22.084], [1.186, 9.238, 22.452], [6.223, 6.081, 22.127], [1.231, 3.377, 22.448], [6.28, 11.717, 22.146], [1.235, 6.324, 22.292], [1.24, 0.524, 22.433], [6.19, 8.888, 22.085], [3.825, 4.656, 22.056], [6.219, 2.931, 22.099], [3.745, 10.424, 22.073]]}, "structure_relaxed_in_r2scan": {"lattice_angstrom": [[7.693, 0.0, 0.0], [0.0, 11.539, 0.0], [2.785, -3.744, 40.147]], "species": ["Zn", "Zn", "Zn", "Zn", "Zn", "Ag", "Zn", "Ag", "Ag", "Ag", "Ag", "Ag", "Ag", "Ag", "Zn", "Zn", "Ag", "Ag", "Ag", "Zn", "Zn", "Ag", "Zn", "Zn", "Si", "Si", "Si", "Si", "Si", "Si", "Si", "Si", "Si", "Si", "Si", "Si", "Si", "Si", "Si", "Si", "Si", "Si", "Si", "Si", "Si", "Si", "Si", "Si", "Si", "Si", "Si", "Si", "Si", "Si", "Si", "Si", "Si", "Si", "Si", "Si", "Si", "Si", "Si", "Si", "Si", "Si", "Si", "Si", "Si", "Si", "Si", "Si", "Si", "Si", "Si", "Si", "Si", "Si", "Si", "Si", "Si", "Si", "Si", "Si", "Si", "Si", "Si", "Si", "Si", "Si", "Si", "Si", "Si", "Si", "Si", "Si", "Si", "Si", "Si", "Si", "Si", "Si", "Si", "Si", "Si", "Si", "Si", "Si", "Si", "Si", "Si", "Si", "Si", "Si", "Si", "Si", "Si", "Si", "Si", "Si", "Si", "Si", "Si", "Si", "Si", "Si", "Si", "Si", "Si", "Si", "Si", "Si", "Ag", "Ag", "Ag", "Zn", "Zn", "Zn", "Zn", "Zn", "Ag", "Zn", "Ag", "Ag", "Zn", "Ag", "Ag", "Zn", "Ag", "Zn", "Zn", "Ag", "Zn", "Zn", "Ag", "Ag", "Zn", "Zn", "Zn", "Zn", "Zn", "Zn", "Ag", "Ag", "Ag", "Ag", "Ag", "Ag", "Zn", "Zn", "Zn", "Zn", "Zn", "Zn", "Ag", "Ag", "Ag", "Ag", "Ag", "Ag", "Zn", "Zn", "Zn", "Zn", "Zn", "Zn", "Ag", "Ag", "Ag", "Ag", "Ag", "Ag"], "cartesian_positions_angstrom": [[4.564, 11.272, -16.021], [7.264, 8.662, -15.667], [4.57, 5.555, -15.816], [2.045, 1.368, -15.666], [2.1, 7.026, -15.72], [4.545, 8.384, -15.949], [7.316, 2.792, -15.575], [2.043, 4.228, -15.771], [7.36, 11.513, -15.727], [4.504, 2.627, -15.839], [7.311, 5.756, -15.529], [2.073, 9.875, -15.627], [5.653, 9.984, -13.886], [5.69, 4.158, -13.74], [5.688, 1.237, -13.89], [5.731, 7.121, -13.759], [3.247, 11.608, -13.636], [0.764, 7.554, -13.507], [3.164, 5.728, -13.424], [3.276, 8.539, -13.551], [3.121, 2.915, -13.478], [0.711, 1.475, -13.316], [0.769, 4.342, -13.42], [0.727, 10.308, -13.362], [7.068, -0.021, -11.501], [4.529, 7.671, -11.498], [7.012, 7.665, -11.459], [4.623, -0.001, -11.526], [4.511, 3.839, -11.465], [7.03, 3.877, -11.444], [7.566, 9.598, -10.189], [4.006, 9.624, -10.238], [7.602, 1.922, -10.218], [3.943, 5.766, -10.206], [4.016, 1.896, -10.216], [7.543, 5.778, -10.154], [1.947, 9.611, -9.001], [1.957, 1.919, -8.992], [1.91, 5.769, -8.961], [5.769, 9.617, -8.697], [5.736, 5.769, -8.686], [5.801, 1.918, -8.708], [1.93, 7.699, -7.575], [1.933, 11.534, -7.588], [1.932, 3.838, -7.575], [5.762, 7.694, -7.381], [5.777, 11.541, -7.387], [5.77, 3.84, -7.387], [3.813, 0.001, -6.123], [3.811, 3.842, -6.117], [3.806, 7.695, -6.114], [0.047, -0.002, -6.124], [0.041, 3.844, -6.122], [0.038, 7.695, -6.123], [3.846, 1.923, -4.76], [3.846, 5.77, -4.76], [3.846, 9.616, -4.76], [0.0, 1.923, -4.76], [0.0, 5.77, -4.76], [0.0, 9.616, -4.76], [5.77, 9.616, -3.4], [5.77, 1.923, -3.4], [5.77, 5.77, -3.4], [1.923, 9.616, -3.4], [1.923, 1.923, -3.4], [1.923, 5.77, -3.4], [5.77, 11.539, -2.04], [5.77, 3.846, -2.04], [5.77, 7.693, -2.04], [1.923, 11.539, -2.04], [1.923, 3.846, -2.04], [1.923, 7.693, -2.04], [0.0, 7.693, -0.68], [0.0, 0.0, -0.68], [0.0, 3.846, -0.68], [3.846, 7.693, -0.68], [3.846, 0.0, -0.68], [3.846, 3.846, -0.68], [0.0, 9.616, 0.68], [0.0, 1.923, 0.68], [0.0, 5.77, 0.68], [3.846, 9.616, 0.68], [3.846, 1.923, 0.68], [3.846, 5.77, 0.68], [1.923, 5.77, 2.04], [1.923, 9.616, 2.04], [1.923, 1.923, 2.04], [5.77, 5.77, 2.04], [5.77, 9.616, 2.04], [5.77, 1.923, 2.04], [1.923, 7.693, 3.4], [1.923, 11.539, 3.4], [1.923, 3.846, 3.4], [5.77, 7.693, 3.4], [5.77, 11.539, 3.4], [5.77, 3.846, 3.4], [3.846, 3.846, 4.76], [3.846, 7.693, 4.76], [3.846, 0.0, 4.76], [0.0, 3.846, 4.76], [0.0, 7.693, 4.76], [0.0, 0.0, 4.76], [3.812, 5.776, 6.122], [3.813, 9.611, 6.124], [3.802, 1.924, 6.111], [7.736, 5.773, 6.12], [7.737, 9.613, 6.122], [7.724, 1.924, 6.121], [5.755, 1.927, 7.383], [5.775, 5.781, 7.387], [5.777, 9.613, 7.391], [1.924, 1.927, 7.566], [1.927, 5.78, 7.579], [1.928, 9.609, 7.582], [5.746, 3.856, 8.688], [5.749, 11.541, 8.691], [5.8, 7.695, 8.717], [1.917, 11.544, 8.963], [1.917, 3.851, 8.966], [1.95, 7.691, 9.01], [7.551, 3.84, 10.161], [7.557, 0.022, 10.167], [3.954, 11.53, 10.202], [3.955, 3.859, 10.21], [4.024, 7.694, 10.225], [7.59, 7.7, 10.247], [6.992, 1.936, 11.429], [4.478, 1.924, 11.46], [4.543, 9.629, 11.501], [7.038, 9.681, 11.496], [4.567, 5.761, 11.518], [7.038, 5.723, 11.496], [0.679, 7.766, 13.113], [3.049, 3.39, 13.366], [3.044, 0.523, 13.346], [0.698, 1.932, 13.437], [0.763, 10.48, 13.426], [0.727, 5.049, 13.442], [3.137, 6.234, 13.514], [3.164, 9.27, 13.554], [5.676, 10.579, 13.73], [5.609, 4.859, 13.821], [5.64, 2.018, 13.744], [5.492, 7.701, 13.884], [7.295, 0.486, 15.438], [7.333, 3.583, 15.472], [2.128, 7.737, 15.546], [7.262, 6.411, 15.496], [7.343, 9.195, 15.602], [2.086, 10.655, 15.615], [2.104, 4.805, 15.571], [2.027, 1.974, 15.79], [4.534, 3.294, 15.848], [4.514, 9.102, 15.964], [4.514, 6.151, 15.985], [4.52, 0.426, 15.89], [6.179, 10.593, 17.683], [6.198, 4.803, 17.689], [3.502, 1.726, 18.038], [0.976, 9.03, 17.892], [3.444, 7.562, 18.003], [0.887, 3.336, 17.904], [3.401, 10.424, 18.028], [3.391, 4.524, 17.95], [0.916, 0.35, 17.856], [6.215, 7.726, 17.747], [0.964, 6.182, 17.776], [6.251, 1.964, 17.604], [5.047, 9.111, 19.766], [5.092, 3.322, 19.762], [2.404, 11.778, 20.125], [7.559, 7.514, 20.167], [2.405, 5.934, 20.014], [7.624, 1.742, 20.099], [2.354, 8.729, 20.161], [2.367, 3.057, 20.142], [7.634, 10.406, 20.12], [5.078, 6.16, 19.809], [7.591, 4.647, 20.162], [5.118, 0.458, 19.854], [3.816, 7.472, 22.067], [3.723, 1.772, 22.14], [1.184, 9.176, 22.437], [6.232, 6.024, 22.169], [1.24, 3.346, 22.47], [6.286, 11.733, 22.167], [1.247, 6.225, 22.297], [1.258, 0.474, 22.46], [6.175, 8.906, 22.124], [3.811, 4.671, 22.115], [6.2, 2.938, 22.127], [3.736, 10.402, 22.134]]}}, {"contact_face": "(111)", "contact_strains_percent": [3.9, -0.0], "area_angstrom2": 88.8, "formula": "Ag36Si108Zn39", "electron_barrier_eV": 0.76, "hole_barrier_eV": 0.36, "interface_energy_J_per_m2": 0.94, "k_mesh": [4, 2, 1], "largest_force_eV_per_angstrom": 0.037, "relaxation_settled": true, "thickest_mixed_layer_angstrom": 0.0, "contact_atoms": 75, "contact_atoms_over_3.6_angstrom_from_the_semiconductors": 52, "structure_from_the_learned_potential": {"lattice_angstrom": [[-7.693, 0.0, 0.0], [-3.846, -11.539, 0.0], [-2.466, 1.444, 38.705]], "species": ["Ag", "Ag", "Ag", "Ag", "Ag", "Zn", "Zn", "Zn", "Zn", "Zn", "Ag", "Ag", "Ag", "Ag", "Ag", "Zn", "Zn", "Zn", "Zn", "Zn", "Si", "Si", "Si", "Si", "Si", "Si", "Si", "Si", "Si", "Si", "Si", "Si", "Si", "Si", "Si", "Si", "Si", "Si", "Si", "Si", "Si", "Si", "Si", "Si", "Si", "Si", "Si", "Si", "Si", "Si", "Si", "Si", "Si", "Si", "Si", "Si", "Si", "Si", "Si", "Si", "Si", "Si", "Si", "Si", "Si", "Si", "Si", "Si", "Si", "Si", "Si", "Si", "Si", "Si", "Si", "Si", "Si", "Si", "Si", "Si", "Si", "Si", "Si", "Si", "Si", "Si", "Si", "Si", "Si", "Si", "Si", "Si", "Si", "Si", "Si", "Si", "Si", "Si", "Si", "Si", "Si", "Si", "Si", "Si", "Si", "Si", "Si", "Si", "Si", "Si", "Si", "Si", "Si", "Si", "Si", "Si", "Si", "Si", "Si", "Si", "Si", "Si", "Si", "Si", "Si", "Si", "Si", "Si", "Zn", "Zn", "Zn", "Ag", "Ag", "Zn", "Ag", "Ag", "Ag", "Ag", "Zn", "Zn", "Zn", "Zn", "Zn", "Ag", "Ag", "Ag", "Ag", "Ag", "Zn", "Zn", "Zn", "Zn", "Zn", "Ag", "Ag", "Ag", "Ag", "Ag", "Zn", "Zn", "Zn", "Zn", "Zn", "Ag", "Ag", "Ag", "Ag", "Ag", "Zn", "Zn", "Zn", "Zn", "Zn", "Ag", "Ag", "Ag", "Ag", "Ag", "Zn", "Zn", "Zn", "Zn", "Zn"], "cartesian_positions_angstrom": [[-6.358, -2.656, -17.004], [-2.428, -5.017, -16.957], [-6.246, -7.273, -16.902], [-10.23, -9.583, -16.948], [-2.368, -0.303, -16.864], [-7.54, -9.584, -16.27], [-3.686, -2.541, -16.422], [-7.48, -5.071, -16.021], [-3.723, -7.229, -15.937], [-7.541, -0.388, -15.994], [-8.72, -7.4, -15.428], [-4.886, -0.266, -15.461], [-8.769, -2.872, -15.44], [-4.801, -4.677, -15.34], [-5.034, -9.579, -15.092], [-9.797, -9.606, -14.303], [-6.177, -6.539, -14.21], [-6.119, -2.225, -14.288], [-2.244, -5.465, -14.231], [-2.497, -1.16, -14.192], [-5.808, -4.198, -12.998], [-1.974, -3.456, -13.025], [-5.745, -0.08, -12.998], [-9.599, -7.61, -12.973], [-5.734, -10.842, -12.798], [-5.736, -8.369, -12.757], [-7.747, -3.842, -11.674], [-3.886, -3.823, -11.656], [-11.495, -11.479, -11.59], [-3.799, -7.743, -11.562], [-7.715, -11.461, -11.57], [-7.72, -7.755, -11.556], [-7.686, -1.917, -10.276], [-3.836, -5.755, -10.268], [-3.852, -1.904, -10.261], [-7.705, -5.761, -10.267], [-3.752, -9.618, -10.142], [-7.75, -9.611, -10.12], [-5.77, -5.747, -8.9], [-1.92, -1.931, -8.897], [-5.772, -1.897, -8.881], [-1.925, -5.784, -8.877], [-5.75, -9.614, -8.86], [-9.607, -9.616, -8.724], [-5.769, -3.833, -7.517], [-1.919, -3.848, -7.515], [-1.918, -0.009, -7.505], [-5.767, -7.674, -7.511], [-5.77, -0.026, -7.444], [-9.616, -7.662, -7.447], [-7.678, -7.685, -6.119], [-7.69, -3.846, -6.139], [-3.859, -7.684, -6.118], [-3.845, -3.845, -6.141], [-3.831, -0.008, -6.118], [-0.012, -0.008, -6.114], [-7.693, -5.77, -4.76], [-7.693, -1.923, -4.76], [-3.846, -5.77, -4.76], [-3.846, -1.923, -4.76], [-7.693, -9.616, -4.76], [-3.846, -9.616, -4.76], [-5.77, -9.616, -3.4], [-5.77, -5.77, -3.4], [-9.616, -9.616, -3.4], [-1.923, -5.77, -3.4], [-1.923, -1.923, -3.4], [-5.77, -1.923, -3.4], [-5.77, -7.693, -2.04], [-5.77, -3.846, -2.04], [-9.616, -7.693, -2.04], [-1.923, -3.846, -2.04], [-1.923, 0.0, -2.04], [-5.77, 0.0, -2.04], [0.0, 0.0, -0.68], [-3.846, -7.693, -0.68], [-3.846, 0.0, -0.68], [-7.693, -7.693, -0.68], [-7.693, -3.846, -0.68], [-3.846, -3.846, -0.68], [-3.846, -9.616, 0.68], [-3.846, -5.77, 0.68], [-7.693, -9.616, 0.68], [-7.693, -5.77, 0.68], [-7.693, -1.923, 0.68], [-3.846, -1.923, 0.68], [-5.77, -1.923, 2.04], [-9.616, -9.616, 2.04], [-1.923, -1.923, 2.04], [-5.77, -9.616, 2.04], [-5.77, -5.77, 2.04], [-1.923, -5.77, 2.04], [-5.77, 0.0, 3.4], [-9.616, -7.693, 3.4], [-1.923, 0.0, 3.4], [-5.77, -7.693, 3.4], [-5.77, -3.846, 3.4], [-1.923, -3.846, 3.4], [-3.846, -3.846, 4.76], [-3.846, 0.0, 4.76], [-7.693, -3.846, 4.76], [0.0, 0.0, 4.76], [-3.846, -7.693, 4.76], [-7.693, -7.693, 4.76], [-3.858, -1.918, 6.126], [-7.687, -9.613, 6.056], [-7.695, -1.928, 6.052], [-3.85, -9.622, 6.122], [-3.847, -5.772, 6.182], [-7.69, -5.77, 6.224], [-9.564, -9.631, 7.416], [-1.876, -1.921, 7.414], [-5.836, -1.934, 7.439], [-5.82, -9.611, 7.44], [-1.956, -5.776, 7.629], [-5.733, -5.775, 7.636], [-5.782, -0.003, 8.775], [-5.763, -11.546, 8.768], [-9.596, -7.826, 8.912], [-5.791, -3.753, 8.936], [-1.931, -3.732, 8.912], [-5.758, -7.798, 8.948], [-3.854, -0.572, 10.015], [-3.857, -10.974, 10.051], [-3.871, -3.064, 10.151], [-3.829, -8.476, 10.177], [-7.714, -3.624, 10.303], [-7.682, -7.984, 10.312], [-8.426, -5.825, 11.311], [-7.608, -1.421, 11.504], [-7.486, -10.256, 11.551], [-5.741, -5.926, 11.899], [-3.186, -4.519, 12.056], [-3.214, -7.196, 12.109], [-4.05, -1.52, 12.456], [-4.082, -10.455, 12.588], [-7.945, -8.076, 12.867], [-7.994, -3.668, 12.858], [-5.28, -3.734, 13.578], [-5.292, -8.104, 13.594], [-9.197, -10.651, 13.57], [-1.578, -1.219, 13.635], [-9.377, -5.926, 13.767], [-6.597, -10.396, 14.208], [-6.593, -1.391, 14.063], [-10.431, -8.417, 14.448], [-6.716, -5.879, 14.551], [-2.709, -3.48, 14.659], [-7.857, -8.185, 15.508], [-4.003, -5.934, 15.049], [-7.781, -3.489, 15.465], [-4.084, -1.182, 15.16], [-4.043, -10.646, 15.27], [-1.505, -1.252, 16.326], [-9.103, -10.491, 16.306], [-5.193, -8.136, 16.315], [-9.095, -5.789, 16.392], [-5.167, -3.659, 16.302], [-6.499, -10.425, 17.051], [-10.269, -8.182, 17.106], [-6.514, -5.872, 17.249], [-2.637, -3.521, 17.34], [-6.539, -1.301, 16.805], [-7.695, -3.512, 18.103], [-3.999, -1.203, 17.896], [-3.908, -10.504, 17.961], [-7.682, -8.18, 18.169], [-3.878, -5.896, 17.926], [-1.43, -1.187, 18.997], [-8.966, -10.498, 19.06], [-5.072, -8.142, 19.023], [-8.945, -5.797, 19.074], [-5.04, -3.598, 19.018], [-6.315, -5.862, 19.968], [-2.464, -3.484, 20.004], [-6.448, -1.266, 19.548], [-6.349, -10.389, 19.885], [-10.168, -8.161, 19.748], [-7.504, -3.503, 20.751], [-3.849, -1.17, 20.597], [-3.672, -10.483, 20.617], [-7.597, -8.126, 20.876], [-3.66, -5.87, 20.626]]}, "structure_relaxed_in_r2scan": {"lattice_angstrom": [[-7.693, 0.0, 0.0], [-3.846, -11.539, 0.0], [-2.522, 1.456, 38.748]], "species": ["Ag", "Ag", "Ag", "Ag", "Ag", "Zn", "Zn", "Zn", "Zn", "Zn", "Ag", "Ag", "Ag", "Ag", "Ag", "Zn", "Zn", "Zn", "Zn", "Zn", "Si", "Si", "Si", "Si", "Si", "Si", "Si", "Si", "Si", "Si", "Si", "Si", "Si", "Si", "Si", "Si", "Si", "Si", "Si", "Si", "Si", "Si", "Si", "Si", "Si", "Si", "Si", "Si", "Si", "Si", "Si", "Si", "Si", "Si", "Si", "Si", "Si", "Si", "Si", "Si", "Si", "Si", "Si", "Si", "Si", "Si", "Si", "Si", "Si", "Si", "Si", "Si", "Si", "Si", "Si", "Si", "Si", "Si", "Si", "Si", "Si", "Si", "Si", "Si", "Si", "Si", "Si", "Si", "Si", "Si", "Si", "Si", "Si", "Si", "Si", "Si", "Si", "Si", "Si", "Si", "Si", "Si", "Si", "Si", "Si", "Si", "Si", "Si", "Si", "Si", "Si", "Si", "Si", "Si", "Si", "Si", "Si", "Si", "Si", "Si", "Si", "Si", "Si", "Si", "Si", "Si", "Si", "Si", "Zn", "Zn", "Zn", "Ag", "Ag", "Zn", "Ag", "Ag", "Ag", "Ag", "Zn", "Zn", "Zn", "Zn", "Zn", "Ag", "Ag", "Ag", "Ag", "Ag", "Zn", "Zn", "Zn", "Zn", "Zn", "Ag", "Ag", "Ag", "Ag", "Ag", "Zn", "Zn", "Zn", "Zn", "Zn", "Ag", "Ag", "Ag", "Ag", "Ag", "Zn", "Zn", "Zn", "Zn", "Zn", "Ag", "Ag", "Ag", "Ag", "Ag", "Zn", "Zn", "Zn", "Zn", "Zn"], "cartesian_positions_angstrom": [[-6.374, -2.65, -17.046], [-2.427, -5.004, -16.998], [-6.263, -7.268, -16.94], [-10.264, -9.589, -16.984], [-2.372, -0.301, -16.902], [-7.587, -9.591, -16.299], [-3.7, -2.529, -16.391], [-7.497, -5.087, -15.965], [-3.726, -7.21, -15.971], [-7.569, -0.381, -15.938], [-8.736, -7.402, -15.402], [-4.913, -0.283, -15.451], [-8.785, -2.859, -15.459], [-4.842, -4.672, -15.363], [-5.057, -9.541, -15.112], [-9.872, -9.619, -14.371], [-6.168, -6.581, -14.239], [-6.22, -2.228, -14.327], [-2.332, -5.471, -14.286], [-2.506, -1.123, -14.229], [-5.79, -4.166, -12.992], [-1.962, -3.481, -13.027], [-5.742, -0.059, -12.967], [-9.577, -7.67, -12.944], [-5.739, -10.844, -12.779], [-5.728, -8.377, -12.737], [-7.736, -3.855, -11.672], [-3.871, -3.817, -11.65], [-11.498, -11.481, -11.584], [-3.79, -7.742, -11.557], [-7.707, -11.455, -11.549], [-7.704, -7.77, -11.532], [-7.679, -1.925, -10.279], [-3.826, -5.752, -10.268], [-3.85, -1.903, -10.253], [-7.701, -5.769, -10.263], [-3.738, -9.619, -10.137], [-7.751, -9.617, -10.094], [-5.764, -5.745, -8.902], [-1.913, -1.937, -8.896], [-5.772, -1.892, -8.878], [-1.92, -5.792, -8.872], [-5.741, -9.616, -8.857], [-9.606, -9.617, -8.705], [-5.766, -3.831, -7.518], [-1.917, -3.854, -7.515], [-1.912, -0.013, -7.508], [-5.762, -7.674, -7.514], [-5.768, -0.03, -7.436], [-9.614, -7.661, -7.438], [-7.674, -7.684, -6.119], [-7.689, -3.846, -6.139], [-3.858, -7.683, -6.115], [-3.844, -3.845, -6.14], [-3.827, -0.009, -6.118], [-0.01, -0.009, -6.112], [-7.693, -5.77, -4.76], [-7.693, -1.923, -4.76], [-3.846, -5.77, -4.76], [-3.846, -1.923, -4.76], [-7.693, -9.616, -4.76], [-3.846, -9.616, -4.76], [-5.77, -9.616, -3.4], [-5.77, -5.77, -3.4], [-9.616, -9.616, -3.4], [-1.923, -5.77, -3.4], [-1.923, -1.923, -3.4], [-5.77, -1.923, -3.4], [-5.77, -7.693, -2.04], [-5.77, -3.846, -2.04], [-9.616, -7.693, -2.04], [-1.923, -3.846, -2.04], [-1.923, 0.0, -2.04], [-5.77, 0.0, -2.04], [0.0, 0.0, -0.68], [-3.846, -7.693, -0.68], [-3.846, 0.0, -0.68], [-7.693, -7.693, -0.68], [-7.693, -3.846, -0.68], [-3.846, -3.846, -0.68], [-3.846, -9.616, 0.68], [-3.846, -5.77, 0.68], [-7.693, -9.616, 0.68], [-7.693, -5.77, 0.68], [-7.693, -1.923, 0.68], [-3.846, -1.923, 0.68], [-5.77, -1.923, 2.04], [-9.616, -9.616, 2.04], [-1.923, -1.923, 2.04], [-5.77, -9.616, 2.04], [-5.77, -5.77, 2.04], [-1.923, -5.77, 2.04], [-5.77, 0.0, 3.4], [-9.616, -7.693, 3.4], [-1.923, 0.0, 3.4], [-5.77, -7.693, 3.4], [-5.77, -3.846, 3.4], [-1.923, -3.846, 3.4], [-3.846, -3.846, 4.76], [-3.846, 0.0, 4.76], [-7.693, -3.846, 4.76], [0.0, 0.0, 4.76], [-3.846, -7.693, 4.76], [-7.693, -7.693, 4.76], [-3.86, -1.916, 6.13], [-7.684, -9.612, 6.053], [-7.693, -1.928, 6.048], [-3.853, -9.625, 6.124], [-3.852, -5.773, 6.17], [-7.693, -5.771, 6.223], [-9.564, -9.634, 7.407], [-1.874, -1.921, 7.41], [-5.839, -1.93, 7.442], [-5.822, -9.61, 7.442], [-1.968, -5.777, 7.611], [-5.733, -5.772, 7.626], [-5.775, 0.003, 8.776], [-5.752, -11.544, 8.765], [-9.605, -7.821, 8.888], [-5.789, -3.755, 8.927], [-1.941, -3.742, 8.893], [-5.758, -7.79, 8.938], [-3.842, -0.586, 9.997], [-3.846, -10.966, 10.038], [-3.871, -3.067, 10.142], [-3.83, -8.459, 10.169], [-7.722, -3.632, 10.266], [-7.693, -7.974, 10.278], [-8.382, -5.83, 11.342], [-7.707, -1.415, 11.472], [-7.538, -10.262, 11.522], [-5.717, -5.921, 11.951], [-3.19, -4.472, 12.093], [-3.228, -7.188, 12.144], [-3.975, -1.519, 12.451], [-4.023, -10.439, 12.583], [-7.899, -8.077, 12.858], [-7.952, -3.662, 12.844], [-5.286, -3.713, 13.57], [-5.284, -8.1, 13.61], [-9.152, -10.622, 13.583], [-1.536, -1.24, 13.646], [-9.344, -5.911, 13.763], [-6.539, -10.381, 14.216], [-6.54, -1.381, 14.03], [-10.403, -8.424, 14.464], [-6.716, -5.878, 14.581], [-2.683, -3.478, 14.704], [-7.849, -8.199, 15.505], [-3.991, -5.947, 14.98], [-7.749, -3.464, 15.448], [-4.048, -1.142, 15.138], [-4.027, -10.675, 15.256], [-1.509, -1.267, 16.363], [-9.121, -10.487, 16.347], [-5.194, -8.129, 16.337], [-9.109, -5.761, 16.418], [-5.146, -3.702, 16.316], [-6.498, -10.438, 17.057], [-10.264, -8.167, 17.102], [-6.524, -5.887, 17.249], [-2.644, -3.513, 17.414], [-6.54, -1.308, 16.795], [-7.685, -3.501, 18.098], [-4.031, -1.201, 17.881], [-3.929, -10.504, 17.965], [-7.667, -8.193, 18.178], [-3.899, -5.907, 17.934], [-1.456, -1.179, 19.016], [-8.965, -10.503, 19.084], [-5.058, -8.136, 19.047], [-8.965, -5.786, 19.093], [-5.038, -3.596, 19.038], [-6.329, -5.872, 19.934], [-2.457, -3.465, 20.082], [-6.468, -1.26, 19.561], [-6.34, -10.372, 19.887], [-10.161, -8.161, 19.741], [-7.52, -3.519, 20.768], [-3.888, -1.153, 20.612], [-3.694, -10.469, 20.654], [-7.64, -8.109, 20.906], [-3.708, -5.884, 20.678]]}}, {"contact_face": "(100)", "contact_strains_percent": [-3.2, -3.2], "area_angstrom2": 74.0, "formula": "Ag32Si80Zn40", "electron_barrier_eV": 0.67, "hole_barrier_eV": 0.45, "interface_energy_J_per_m2": 1.05, "k_mesh": [4, 4, 1], "largest_force_eV_per_angstrom": 0.033, "relaxation_settled": true, "thickest_mixed_layer_angstrom": 0.0, "contact_atoms": 72, "contact_atoms_over_3.6_angstrom_from_the_semiconductors": 56, "structure_from_the_learned_potential": {"lattice_angstrom": [[3.846, 7.693, 0.0], [-7.693, 3.846, 0.0], [-2.892, -0.993, 37.777]], "species": ["Ag", "Ag", "Ag", "Ag", "Ag", "Ag", "Ag", "Ag", "Zn", "Zn", "Zn", "Zn", "Zn", "Zn", "Zn", "Zn", "Si", "Si", "Si", "Si", "Si", "Si", "Si", "Si", "Si", "Si", "Si", "Si", "Si", "Si", "Si", "Si", "Si", "Si", "Si", "Si", "Si", "Si", "Si", "Si", "Si", "Si", "Si", "Si", "Si", "Si", "Si", "Si", "Si", "Si", "Si", "Si", "Si", "Si", "Si", "Si", "Si", "Si", "Si", "Si", "Si", "Si", "Si", "Si", "Si", "Si", "Si", "Si", "Si", "Si", "Si", "Si", "Si", "Si", "Si", "Si", "Si", "Si", "Si", "Si", "Si", "Si", "Si", "Si", "Si", "Si", "Si", "Si", "Si", "Si", "Si", "Si", "Si", "Si", "Si", "Si", "Zn", "Zn", "Zn", "Zn", "Zn", "Zn", "Zn", "Zn", "Ag", "Ag", "Ag", "Ag", "Ag", "Ag", "Ag", "Ag", "Zn", "Zn", "Zn", "Zn", "Zn", "Zn", "Zn", "Zn", "Ag", "Ag", "Ag", "Ag", "Ag", "Ag", "Ag", "Ag", "Zn", "Zn", "Zn", "Zn", "Zn", "Zn", "Zn", "Zn", "Ag", "Ag", "Ag", "Ag", "Ag", "Ag", "Ag", "Ag", "Zn", "Zn", "Zn", "Zn", "Zn", "Zn", "Zn", "Zn"], "cartesian_positions_angstrom": [[-4.388, 10.2, -13.953], [0.568, 5.204, -13.949], [-0.567, 8.203, -13.888], [-3.252, 7.184, -13.899], [-6.188, 6.261, -13.762], [-1.493, 1.456, -13.757], [-5.396, 3.477, -13.74], [-2.292, 4.23, -13.744], [-5.165, 8.209, -12.24], [1.351, 7.184, -12.232], [-4.154, 5.241, -12.16], [-3.534, 2.471, -12.156], [-2.499, 9.23, -12.202], [-1.336, 6.157, -12.2], [-7.369, 4.093, -11.966], [-0.314, 3.612, -11.969], [0.003, 1.931, -10.305], [0.031, 6.578, -10.139], [-3.863, 8.816, -10.135], [-3.88, 6.379, -10.082], [0.043, 9.017, -10.082], [1.93, 5.776, -8.893], [-1.91, 5.894, -8.857], [-1.928, 9.5, -8.855], [-5.823, 5.843, -8.861], [-1.864, 1.865, -8.86], [-1.926, 3.864, -7.584], [-5.766, 3.84, -7.588], [1.839, 3.878, -7.465], [2.016, 7.674, -7.465], [-1.919, 7.696, -7.366], [0.058, 7.687, -6.106], [-3.848, 3.847, -6.18], [-3.897, 7.7, -6.106], [-7.624, 3.837, -6.116], [-0.063, 3.857, -6.118], [0.0, 9.616, -4.76], [-3.846, 5.77, -4.76], [-3.846, 9.616, -4.76], [0.0, 1.923, -4.76], [0.0, 5.77, -4.76], [1.923, 5.77, -3.4], [-1.923, 1.923, -3.4], [-1.923, 5.77, -3.4], [-1.923, 9.616, -3.4], [-5.77, 5.77, -3.4], [1.923, 7.693, -2.04], [-1.923, 3.846, -2.04], [-1.923, 7.693, -2.04], [-5.77, 3.846, -2.04], [-5.77, 7.693, -2.04], [-3.846, 7.693, -0.68], [-7.693, 3.846, -0.68], [0.0, 3.846, -0.68], [0.0, 7.693, -0.68], [-3.846, 3.846, -0.68], [-3.846, 9.616, 0.68], [0.0, 1.923, 0.68], [0.0, 5.77, 0.68], [0.0, 9.616, 0.68], [-3.846, 5.77, 0.68], [-1.923, 5.77, 2.04], [-1.923, 9.616, 2.04], [-5.77, 5.77, 2.04], [1.923, 5.77, 2.04], [-1.923, 1.923, 2.04], [-1.923, 7.693, 3.4], [-5.77, 3.846, 3.4], [-5.77, 7.693, 3.4], [1.923, 7.693, 3.4], [-1.923, 3.846, 3.4], [0.0, 3.846, 4.76], [0.0, 7.693, 4.76], [-3.846, 3.846, 4.76], [-3.846, 7.693, 4.76], [-3.846, 11.539, 4.76], [-0.056, 5.775, 6.104], [0.063, 9.606, 6.115], [-3.912, 5.779, 6.116], [-3.794, 9.608, 6.104], [-0.004, 1.923, 6.181], [1.921, 5.766, 7.365], [-2.013, 5.791, 7.465], [-1.836, 9.589, 7.465], [-1.925, 1.909, 7.585], [-5.774, 5.779, 7.584], [-1.98, 3.908, 8.861], [-5.717, 3.778, 8.859], [1.913, 7.57, 8.851], [1.93, 3.962, 8.855], [-1.924, 7.69, 8.888], [-3.812, 10.929, 10.076], [-0.04, 4.446, 10.082], [-3.825, 8.491, 10.13], [-0.025, 6.891, 10.129], [-3.849, 3.832, 10.302], [-3.551, 2.131, 11.951], [-4.174, 5.513, 11.962], [1.332, 7.289, 12.196], [-5.187, 8.065, 12.201], [-0.307, 3.297, 12.156], [-7.388, 4.376, 12.152], [-1.34, 6.264, 12.226], [-2.525, 9.08, 12.234], [-1.558, 1.531, 13.735], [-6.142, 6.13, 13.744], [-5.347, 3.344, 13.751], [-2.351, 4.304, 13.748], [0.574, 5.251, 13.89], [-4.433, 10.119, 13.887], [-3.299, 7.095, 13.95], [-0.561, 8.246, 13.956], [-5.257, 8.081, 15.535], [-4.299, 5.142, 15.515], [-1.359, 6.178, 15.56], [-0.426, 3.312, 15.471], [-7.258, 4.346, 15.473], [-2.516, 9.159, 15.556], [-3.38, 2.49, 15.522], [1.397, 7.29, 15.544], [-6.214, 6.185, 17.19], [-5.329, 3.334, 17.226], [-2.343, 4.295, 17.242], [-1.437, 1.476, 17.202], [-4.391, 10.114, 17.19], [-3.358, 7.128, 17.191], [-0.53, 8.204, 17.192], [0.523, 5.253, 17.196], [-5.29, 8.148, 18.884], [-4.294, 5.222, 18.904], [-1.442, 6.233, 18.884], [-0.39, 3.347, 18.908], [-7.211, 4.309, 18.886], [-2.488, 9.105, 18.864], [-3.367, 2.378, 18.886], [1.403, 7.239, 18.866], [-6.184, 6.191, 20.592], [-5.293, 3.29, 20.568], [-2.354, 4.255, 20.569], [-1.402, 1.43, 20.549], [-4.363, 10.119, 20.571], [-3.407, 7.206, 20.577], [-0.542, 8.162, 20.54], [0.473, 5.33, 20.578], [-5.318, 8.23, 22.236], [-4.275, 5.166, 22.228], [-1.529, 6.273, 22.214], [-0.375, 3.303, 22.212], [-7.168, 4.261, 22.297], [-2.466, 9.147, 22.297], [-3.351, 2.28, 22.249], [1.415, 7.309, 22.256]]}, "structure_relaxed_in_r2scan": {"lattice_angstrom": [[3.846, 7.693, 0.0], [-7.693, 3.846, 0.0], [-2.887, -0.995, 37.667]], "species": ["Ag", "Ag", "Ag", "Ag", "Ag", "Ag", "Ag", "Ag", "Zn", "Zn", "Zn", "Zn", "Zn", "Zn", "Zn", "Zn", "Si", "Si", "Si", "Si", "Si", "Si", "Si", "Si", "Si", "Si", "Si", "Si", "Si", "Si", "Si", "Si", "Si", "Si", "Si", "Si", "Si", "Si", "Si", "Si", "Si", "Si", "Si", "Si", "Si", "Si", "Si", "Si", "Si", "Si", "Si", "Si", "Si", "Si", "Si", "Si", "Si", "Si", "Si", "Si", "Si", "Si", "Si", "Si", "Si", "Si", "Si", "Si", "Si", "Si", "Si", "Si", "Si", "Si", "Si", "Si", "Si", "Si", "Si", "Si", "Si", "Si", "Si", "Si", "Si", "Si", "Si", "Si", "Si", "Si", "Si", "Si", "Si", "Si", "Si", "Si", "Zn", "Zn", "Zn", "Zn", "Zn", "Zn", "Zn", "Zn", "Ag", "Ag", "Ag", "Ag", "Ag", "Ag", "Ag", "Ag", "Zn", "Zn", "Zn", "Zn", "Zn", "Zn", "Zn", "Zn", "Ag", "Ag", "Ag", "Ag", "Ag", "Ag", "Ag", "Ag", "Zn", "Zn", "Zn", "Zn", "Zn", "Zn", "Zn", "Zn", "Ag", "Ag", "Ag", "Ag", "Ag", "Ag", "Ag", "Ag", "Zn", "Zn", "Zn", "Zn", "Zn", "Zn", "Zn", "Zn"], "cartesian_positions_angstrom": [[-4.4, 10.203, -13.934], [0.57, 5.202, -13.922], [-0.578, 8.211, -13.904], [-3.256, 7.184, -13.902], [-6.192, 6.266, -13.744], [-1.486, 1.445, -13.75], [-5.4, 3.473, -13.713], [-2.289, 4.234, -13.708], [-5.167, 8.164, -12.213], [1.336, 7.223, -12.215], [-4.163, 5.247, -12.145], [-3.512, 2.474, -12.138], [-2.497, 9.23, -12.189], [-1.344, 6.182, -12.197], [-7.334, 4.096, -11.946], [-0.344, 3.572, -11.97], [0.005, 1.916, -10.272], [0.02, 6.59, -10.117], [-3.861, 8.8, -10.114], [-3.891, 6.373, -10.047], [0.046, 9.019, -10.054], [1.926, 5.771, -8.904], [-1.918, 5.886, -8.84], [-1.924, 9.505, -8.84], [-5.825, 5.826, -8.838], [-1.863, 1.872, -8.844], [-1.922, 3.86, -7.567], [-5.767, 3.837, -7.565], [1.838, 3.879, -7.468], [2.012, 7.666, -7.47], [-1.92, 7.695, -7.361], [0.059, 7.686, -6.108], [-3.845, 3.847, -6.172], [-3.901, 7.7, -6.109], [-7.635, 3.836, -6.115], [-0.056, 3.857, -6.115], [0.0, 9.616, -4.76], [-3.846, 5.77, -4.76], [-3.846, 9.616, -4.76], [0.0, 1.923, -4.76], [0.0, 5.77, -4.76], [1.923, 5.77, -3.4], [-1.923, 1.923, -3.4], [-1.923, 5.77, -3.4], [-1.923, 9.616, -3.4], [-5.77, 5.77, -3.4], [1.923, 7.693, -2.04], [-1.923, 3.846, -2.04], [-1.923, 7.693, -2.04], [-5.77, 3.846, -2.04], [-5.77, 7.693, -2.04], [-3.846, 7.693, -0.68], [-7.693, 3.846, -0.68], [0.0, 3.846, -0.68], [0.0, 7.693, -0.68], [-3.846, 3.846, -0.68], [-3.846, 9.616, 0.68], [0.0, 1.923, 0.68], [0.0, 5.77, 0.68], [0.0, 9.616, 0.68], [-3.846, 5.77, 0.68], [-1.923, 5.77, 2.04], [-1.923, 9.616, 2.04], [-5.77, 5.77, 2.04], [1.923, 5.77, 2.04], [-1.923, 1.923, 2.04], [-1.923, 7.693, 3.4], [-5.77, 3.846, 3.4], [-5.77, 7.693, 3.4], [1.923, 7.693, 3.4], [-1.923, 3.846, 3.4], [0.0, 3.846, 4.76], [0.0, 7.693, 4.76], [-3.846, 3.846, 4.76], [-3.846, 7.693, 4.76], [-3.846, 11.539, 4.76], [-0.06, 5.776, 6.111], [0.057, 9.605, 6.118], [-3.906, 5.78, 6.118], [-3.791, 9.608, 6.111], [-0.002, 1.922, 6.174], [1.92, 5.766, 7.365], [-2.013, 5.797, 7.476], [-1.837, 9.583, 7.473], [-1.923, 1.91, 7.573], [-5.774, 5.778, 7.571], [-1.984, 3.898, 8.852], [-5.714, 3.788, 8.846], [1.919, 7.575, 8.845], [1.925, 3.958, 8.847], [-1.925, 7.691, 8.912], [-3.803, 10.936, 10.057], [-0.047, 4.441, 10.064], [-3.832, 8.508, 10.128], [-0.018, 6.872, 10.129], [-3.852, 3.846, 10.285], [-3.516, 2.183, 11.985], [-4.206, 5.507, 11.97], [1.337, 7.272, 12.222], [-5.187, 8.067, 12.214], [-0.326, 3.294, 12.156], [-7.378, 4.363, 12.162], [-1.327, 6.232, 12.239], [-2.521, 9.127, 12.237], [-1.558, 1.53, 13.73], [-6.142, 6.134, 13.746], [-5.349, 3.34, 13.773], [-2.36, 4.316, 13.774], [0.579, 5.243, 13.939], [-4.434, 10.119, 13.925], [-3.291, 7.094, 13.967], [-0.566, 8.251, 13.965], [-5.245, 8.082, 15.553], [-4.308, 5.137, 15.528], [-1.354, 6.186, 15.57], [-0.441, 3.295, 15.479], [-7.25, 4.36, 15.472], [-2.526, 9.154, 15.571], [-3.365, 2.492, 15.534], [1.388, 7.296, 15.554], [-6.205, 6.186, 17.163], [-5.338, 3.321, 17.218], [-2.334, 4.298, 17.228], [-1.443, 1.478, 17.192], [-4.404, 10.128, 17.184], [-3.353, 7.105, 17.172], [-0.543, 8.211, 17.18], [0.526, 5.248, 17.172], [-5.292, 8.148, 18.86], [-4.279, 5.203, 18.882], [-1.443, 6.235, 18.859], [-0.361, 3.375, 18.874], [-7.208, 4.31, 18.861], [-2.515, 9.078, 18.847], [-3.369, 2.376, 18.862], [1.384, 7.26, 18.838], [-6.172, 6.177, 20.548], [-5.288, 3.287, 20.528], [-2.342, 4.247, 20.523], [-1.392, 1.444, 20.5], [-4.374, 10.12, 20.541], [-3.413, 7.21, 20.547], [-0.555, 8.158, 20.505], [0.464, 5.353, 20.543], [-5.332, 8.232, 22.158], [-4.264, 5.159, 22.159], [-1.537, 6.264, 22.144], [-0.367, 3.307, 22.14], [-7.178, 4.248, 22.24], [-2.454, 9.166, 22.233], [-3.36, 2.279, 22.176], [1.424, 7.317, 22.183]]}}, {"contact_face": "(110)", "contact_strains_percent": [6.1, -0.0], "area_angstrom2": 88.8, "formula": "Ag42Si96Zn42", "electron_barrier_eV": 0.55, "hole_barrier_eV": 0.56, "interface_energy_J_per_m2": 0.92, "k_mesh": [6, 2, 1], "largest_force_eV_per_angstrom": 0.039, "relaxation_settled": true, "thickest_mixed_layer_angstrom": 0.0, "contact_atoms": 84, "contact_atoms_over_3.6_angstrom_from_the_semiconductors": 60, "structure_from_the_learned_potential": {"lattice_angstrom": [[3.846, 3.846, 0.0], [-11.539, 11.539, 0.0], [1.062, -2.12, 37.064]], "species": ["Zn", "Zn", "Zn", "Zn", "Ag", "Ag", "Ag", "Ag", "Ag", "Ag", "Zn", "Zn", "Zn", "Zn", "Ag", "Ag", "Ag", "Zn", "Zn", "Zn", "Zn", "Ag", "Ag", "Ag", "Si", "Si", "Si", "Si", "Si", "Si", "Si", "Si", "Si", "Si", "Si", "Si", "Si", "Si", "Si", "Si", "Si", "Si", "Si", "Si", "Si", "Si", "Si", "Si", "Si", "Si", "Si", "Si", "Si", "Si", "Si", "Si", "Si", "Si", "Si", "Si", "Si", "Si", "Si", "Si", "Si", "Si", "Si", "Si", "Si", "Si", "Si", "Si", "Si", "Si", "Si", "Si", "Si", "Si", "Si", "Si", "Si", "Si", "Si", "Si", "Si", "Si", "Si", "Si", "Si", "Si", "Si", "Si", "Si", "Si", "Si", "Si", "Si", "Si", "Si", "Si", "Si", "Si", "Si", "Si", "Si", "Si", "Si", "Si", "Si", "Si", "Si", "Si", "Si", "Si", "Si", "Si", "Si", "Si", "Si", "Si", "Zn", "Ag", "Zn", "Ag", "Ag", "Zn", "Ag", "Ag", "Ag", "Zn", "Zn", "Zn", "Ag", "Ag", "Ag", "Ag", "Ag", "Zn", "Ag", "Zn", "Zn", "Zn", "Zn", "Zn", "Zn", "Zn", "Zn", "Zn", "Zn", "Zn", "Ag", "Ag", "Ag", "Ag", "Ag", "Ag", "Zn", "Zn", "Zn", "Zn", "Zn", "Zn", "Ag", "Ag", "Ag", "Ag", "Ag", "Ag", "Zn", "Zn", "Zn", "Zn", "Zn", "Zn", "Ag", "Ag", "Ag", "Ag", "Ag", "Ag"], "cartesian_positions_angstrom": [[-8.009, 13.556, -14.507], [0.321, 2.104, -14.134], [0.547, 6.656, -14.305], [-8.27, 8.913, -14.162], [-1.152, 4.472, -14.09], [-3.938, 9.743, -14.104], [-6.615, 11.122, -14.378], [-4.026, 5.595, -14.259], [1.917, 4.291, -14.225], [-9.605, 11.364, -14.203], [-5.809, 7.763, -14.186], [-1.991, 7.4, -14.03], [0.011, 0.151, -12.345], [-2.008, 9.643, -12.234], [-6.435, 13.109, -12.234], [-1.54, 2.388, -12.067], [-9.409, 13.453, -12.106], [0.49, 4.096, -11.926], [-5.994, 9.552, -12.281], [-8.134, 11.064, -12.028], [-1.953, 5.68, -11.954], [-3.923, 7.697, -11.964], [-4.019, 11.441, -11.838], [-0.152, 7.741, -11.86], [-3.849, 9.532, -10.204], [-7.679, 9.538, -10.234], [-3.873, 5.863, -10.214], [0.039, 5.774, -10.258], [-7.694, 14.167, -10.11], [0.003, 1.294, -10.088], [-5.776, 9.596, -8.849], [-1.906, 5.777, -8.882], [-9.599, 9.668, -8.884], [-5.779, 5.771, -8.834], [1.91, 5.74, -8.842], [1.931, 1.944, -8.861], [-5.79, 11.558, -7.529], [-1.908, 3.848, -7.516], [-5.777, 7.692, -7.466], [-1.907, 7.686, -7.49], [-9.542, 11.561, -7.478], [1.86, 3.84, -7.458], [-7.715, 7.698, -6.134], [-7.659, 11.542, -6.103], [-3.832, 3.842, -6.133], [-3.838, 7.69, -6.125], [-11.53, 11.54, -6.151], [-0.033, 3.847, -6.099], [-7.693, 9.616, -4.76], [-7.693, 13.462, -4.76], [-3.846, 5.77, -4.76], [-3.846, 9.616, -4.76], [0.0, 1.923, -4.76], [0.0, 5.77, -4.76], [-5.77, 5.77, -3.4], [-5.77, 9.616, -3.4], [-1.923, 1.923, -3.4], [-1.923, 5.77, -3.4], [-9.616, 9.616, -3.4], [-9.616, 13.462, -3.4], [-5.77, 7.693, -2.04], [-5.77, 11.539, -2.04], [-1.923, 3.846, -2.04], [-1.923, 7.693, -2.04], [-9.616, 11.539, -2.04], [1.923, 3.846, -2.04], [-3.846, 3.846, -0.68], [-3.846, 7.693, -0.68], [-11.539, 11.539, -0.68], [0.0, 3.846, -0.68], [-7.693, 7.693, -0.68], [-7.693, 11.539, -0.68], [-3.846, 5.77, 0.68], [-3.846, 9.616, 0.68], [0.0, 1.923, 0.68], [0.0, 5.77, 0.68], [-7.693, 9.616, 0.68], [-7.693, 13.462, 0.68], [-1.923, 1.923, 2.04], [-1.923, 5.77, 2.04], [-9.616, 9.616, 2.04], [-9.616, 13.462, 2.04], [-5.77, 5.77, 2.04], [-5.77, 9.616, 2.04], [-1.923, 3.846, 3.4], [-1.923, 7.693, 3.4], [-9.616, 11.539, 3.4], [1.923, 3.846, 3.4], [-5.77, 7.693, 3.4], [-5.77, 11.539, 3.4], [-11.539, 11.539, 4.76], [0.0, 3.846, 4.76], [-7.693, 7.693, 4.76], [-7.693, 11.539, 4.76], [-3.846, 3.846, 4.76], [-3.846, 7.693, 4.76], [-0.019, 1.922, 6.147], [-0.048, 5.77, 6.11], [-7.725, 9.622, 6.108], [-7.643, 13.462, 6.119], [-3.813, 5.765, 6.108], [-3.843, 9.613, 6.153], [-5.833, 9.594, 7.468], [-5.702, 5.765, 7.474], [1.838, 5.759, 7.48], [-9.566, 13.474, 7.442], [-1.934, 5.759, 7.531], [-9.592, 9.625, 7.549], [-5.771, 7.677, 8.862], [-5.763, 11.494, 8.857], [1.885, 3.82, 8.844], [-1.987, 3.812, 8.88], [-1.899, 7.708, 8.868], [-9.574, 11.613, 8.862], [-3.851, 8.337, 10.089], [-3.845, 10.857, 10.107], [-0.026, 0.608, 10.098], [-0.052, 3.136, 10.084], [-0.027, 7.67, 10.294], [-7.643, 11.732, 10.227], [0.722, 6.181, 12.028], [1.81, 3.641, 11.887], [-7.435, 13.678, 11.66], [-2.465, 7.197, 12.078], [-9.635, 11.899, 12.07], [-7.358, 10.219, 12.04], [-6.042, 7.776, 12.101], [-1.275, 4.445, 12.135], [-5.159, 11.987, 12.23], [-4.444, 5.47, 11.932], [-3.916, 9.526, 12.335], [-0.312, 1.914, 12.396], [-0.741, 6.63, 14.257], [-8.873, 10.203, 14.335], [-7.892, 15.124, 14.058], [-5.855, 9.91, 14.175], [0.516, 4.052, 14.409], [-1.879, 2.627, 14.274], [-2.011, 9.229, 14.227], [-7.195, 12.381, 14.099], [-4.28, 7.6, 14.142], [-9.754, 13.202, 14.333], [-7.432, 7.71, 14.492], [-3.019, 5.142, 14.12], [-4.276, 4.653, 16.419], [-1.567, 4.404, 16.27], [-4.02, 9.492, 16.209], [-10.683, 10.525, 16.38], [-7.122, 9.613, 16.555], [2.075, 3.331, 16.486], [-2.718, 6.983, 16.241], [0.721, 5.893, 16.624], [-5.603, 7.216, 16.484], [-8.493, 12.128, 16.558], [-5.56, 11.869, 16.312], [-0.19, 1.74, 16.198], [-1.308, 6.206, 18.46], [-1.527, 1.339, 18.637], [-3.927, 6.646, 18.651], [-6.798, 11.515, 18.706], [-7.547, 7.542, 18.354], [-10.434, 12.473, 18.464], [-2.947, 3.974, 18.707], [0.054, 3.63, 18.35], [-2.292, 8.899, 18.358], [-9.06, 9.917, 18.472], [-5.293, 9.141, 18.596], [-8.185, 14.018, 18.729], [-1.259, 3.257, 20.717], [1.361, 2.789, 20.626], [-4.911, 4.091, 20.698], [-7.223, 9.481, 20.494], [-3.657, 8.655, 20.675], [-10.379, 9.605, 20.85], [0.333, 5.526, 20.531], [-0.254, 0.501, 20.846], [-2.691, 5.707, 20.933], [-4.956, 11.115, 20.716], [-5.78, 6.941, 20.581], [-8.804, 11.853, 20.59]]}, "structure_relaxed_in_r2scan": {"lattice_angstrom": [[3.846, 3.846, 0.0], [-11.539, 11.539, 0.0], [1.002, -1.982, 37.08]], "species": ["Zn", "Zn", "Zn", "Zn", "Ag", "Ag", "Ag", "Ag", "Ag", "Ag", "Zn", "Zn", "Zn", "Zn", "Ag", "Ag", "Ag", "Zn", "Zn", "Zn", "Zn", "Ag", "Ag", "Ag", "Si", "Si", "Si", "Si", "Si", "Si", "Si", "Si", "Si", "Si", "Si", "Si", "Si", "Si", "Si", "Si", "Si", "Si", "Si", "Si", "Si", "Si", "Si", "Si", "Si", "Si", "Si", "Si", "Si", "Si", "Si", "Si", "Si", "Si", "Si", "Si", "Si", "Si", "Si", "Si", "Si", "Si", "Si", "Si", "Si", "Si", "Si", "Si", "Si", "Si", "Si", "Si", "Si", "Si", "Si", "Si", "Si", "Si", "Si", "Si", "Si", "Si", "Si", "Si", "Si", "Si", "Si", "Si", "Si", "Si", "Si", "Si", "Si", "Si", "Si", "Si", "Si", "Si", "Si", "Si", "Si", "Si", "Si", "Si", "Si", "Si", "Si", "Si", "Si", "Si", "Si", "Si", "Si", "Si", "Si", "Si", "Zn", "Ag", "Zn", "Ag", "Ag", "Zn", "Ag", "Ag", "Ag", "Zn", "Zn", "Zn", "Ag", "Ag", "Ag", "Ag", "Ag", "Zn", "Ag", "Zn", "Zn", "Zn", "Zn", "Zn", "Zn", "Zn", "Zn", "Zn", "Zn", "Zn", "Ag", "Ag", "Ag", "Ag", "Ag", "Ag", "Zn", "Zn", "Zn", "Zn", "Zn", "Zn", "Ag", "Ag", "Ag", "Ag", "Ag", "Ag", "Zn", "Zn", "Zn", "Zn", "Zn", "Zn", "Ag", "Ag", "Ag", "Ag", "Ag", "Ag"], "cartesian_positions_angstrom": [[-7.966, 13.507, -14.541], [0.342, 2.087, -14.15], [0.559, 6.633, -14.312], [-8.254, 8.865, -14.196], [-1.129, 4.442, -14.168], [-3.927, 9.753, -14.132], [-6.603, 11.089, -14.399], [-3.934, 5.55, -14.291], [1.943, 4.257, -14.211], [-9.604, 11.356, -14.204], [-5.763, 7.74, -14.157], [-1.985, 7.448, -14.037], [0.028, 0.157, -12.321], [-1.974, 9.651, -12.285], [-6.426, 13.072, -12.249], [-1.51, 2.438, -12.091], [-9.392, 13.467, -12.111], [0.476, 4.184, -11.98], [-5.962, 9.572, -12.289], [-8.121, 11.032, -12.06], [-1.977, 5.628, -12.045], [-3.885, 7.718, -11.937], [-3.983, 11.453, -11.828], [-0.193, 7.716, -11.855], [-3.849, 9.56, -10.188], [-7.696, 9.538, -10.225], [-3.892, 5.842, -10.222], [0.018, 5.764, -10.241], [-7.716, 14.191, -10.097], [-0.01, 1.285, -10.07], [-5.785, 9.601, -8.851], [-1.929, 5.782, -8.878], [-9.618, 9.667, -8.887], [-5.784, 5.775, -8.818], [1.896, 5.737, -8.832], [1.915, 1.949, -8.85], [-5.797, 11.56, -7.524], [-1.917, 3.849, -7.508], [-5.78, 7.701, -7.46], [-1.917, 7.685, -7.479], [-9.553, 11.56, -7.478], [1.849, 3.84, -7.446], [-7.719, 7.7, -6.133], [-7.669, 11.539, -6.102], [-3.839, 3.841, -6.13], [-3.845, 7.692, -6.119], [-11.538, 11.541, -6.154], [-0.04, 3.85, -6.091], [-7.693, 9.616, -4.76], [-7.693, 13.462, -4.76], [-3.846, 5.77, -4.76], [-3.846, 9.616, -4.76], [0.0, 1.923, -4.76], [0.0, 5.77, -4.76], [-5.77, 5.77, -3.4], [-5.77, 9.616, -3.4], [-1.923, 1.923, -3.4], [-1.923, 5.77, -3.4], [-9.616, 9.616, -3.4], [-9.616, 13.462, -3.4], [-5.77, 7.693, -2.04], [-5.77, 11.539, -2.04], [-1.923, 3.846, -2.04], [-1.923, 7.693, -2.04], [-9.616, 11.539, -2.04], [1.923, 3.846, -2.04], [-3.846, 3.846, -0.68], [-3.846, 7.693, -0.68], [-11.539, 11.539, -0.68], [0.0, 3.846, -0.68], [-7.693, 7.693, -0.68], [-7.693, 11.539, -0.68], [-3.846, 5.77, 0.68], [-3.846, 9.616, 0.68], [0.0, 1.923, 0.68], [0.0, 5.77, 0.68], [-7.693, 9.616, 0.68], [-7.693, 13.462, 0.68], [-1.923, 1.923, 2.04], [-1.923, 5.77, 2.04], [-9.616, 9.616, 2.04], [-9.616, 13.462, 2.04], [-5.77, 5.77, 2.04], [-5.77, 9.616, 2.04], [-1.923, 3.846, 3.4], [-1.923, 7.693, 3.4], [-9.616, 11.539, 3.4], [1.923, 3.846, 3.4], [-5.77, 7.693, 3.4], [-5.77, 11.539, 3.4], [-11.539, 11.539, 4.76], [0.0, 3.846, 4.76], [-7.693, 7.693, 4.76], [-7.693, 11.539, 4.76], [-3.846, 3.846, 4.76], [-3.846, 7.693, 4.76], [-0.018, 1.922, 6.144], [-0.041, 5.773, 6.107], [-7.716, 9.622, 6.105], [-7.637, 13.457, 6.11], [-3.808, 5.761, 6.102], [-3.84, 9.611, 6.155], [-5.826, 9.59, 7.47], [-5.694, 5.758, 7.462], [1.845, 5.758, 7.474], [-9.562, 13.462, 7.422], [-1.927, 5.756, 7.522], [-9.587, 9.61, 7.536], [-5.76, 7.667, 8.85], [-5.753, 11.488, 8.862], [1.895, 3.808, 8.817], [-1.967, 3.806, 8.875], [-1.894, 7.705, 8.858], [-9.574, 11.598, 8.838], [-3.844, 8.338, 10.076], [-3.826, 10.833, 10.099], [-0.022, 0.605, 10.068], [-0.029, 3.113, 10.072], [-0.015, 7.664, 10.272], [-7.65, 11.712, 10.208], [0.704, 6.15, 12.022], [1.8, 3.588, 11.91], [-7.42, 13.629, 11.699], [-2.473, 7.164, 12.077], [-9.638, 11.884, 12.084], [-7.354, 10.216, 12.047], [-6.046, 7.751, 12.111], [-1.288, 4.437, 12.156], [-5.143, 11.992, 12.251], [-4.394, 5.396, 11.98], [-3.912, 9.497, 12.32], [-0.334, 1.893, 12.375], [-0.746, 6.619, 14.246], [-8.87, 10.199, 14.346], [-7.902, 15.082, 14.06], [-5.846, 9.868, 14.163], [0.5, 4.027, 14.445], [-1.896, 2.571, 14.26], [-2.006, 9.24, 14.212], [-7.168, 12.355, 14.112], [-4.262, 7.583, 14.155], [-9.748, 13.159, 14.336], [-7.452, 7.702, 14.524], [-2.991, 5.113, 14.148], [-4.294, 4.657, 16.401], [-1.573, 4.376, 16.282], [-4.011, 9.48, 16.22], [-10.679, 10.518, 16.392], [-7.134, 9.629, 16.556], [2.073, 3.312, 16.482], [-2.708, 6.953, 16.238], [0.714, 5.902, 16.631], [-5.62, 7.238, 16.471], [-8.503, 12.14, 16.556], [-5.567, 11.854, 16.317], [-0.188, 1.712, 16.18], [-1.316, 6.199, 18.46], [-1.557, 1.374, 18.642], [-3.937, 6.687, 18.629], [-6.816, 11.543, 18.699], [-7.543, 7.552, 18.367], [-10.446, 12.478, 18.472], [-3.002, 4.027, 18.706], [0.056, 3.626, 18.335], [-2.286, 8.904, 18.356], [-9.057, 9.932, 18.477], [-5.314, 9.17, 18.589], [-8.204, 14.056, 18.735], [-1.286, 3.334, 20.668], [1.346, 2.831, 20.622], [-4.926, 4.158, 20.742], [-7.232, 9.521, 20.496], [-3.679, 8.746, 20.659], [-10.408, 9.662, 20.833], [0.296, 5.585, 20.537], [-0.292, 0.556, 20.845], [-2.728, 5.797, 20.94], [-4.963, 11.183, 20.718], [-5.747, 6.978, 20.601], [-8.818, 11.895, 20.61]]}}], "run_times": ["structure search with the learned potential PET-MAD, 4 runs (152 to 192 atoms): 515 to 1,130 s each on 16 vCPUs (AMD EPYC, Intel Xeon).", "r²SCAN relaxation in our DFT code, 4 runs (152 to 192 atoms): 154 to 323 s each on 16 vCPUs (AMD EPYC).", "r²SCAN single point in our DFT code (192 atoms): 1,463 s on 16 vCPUs (AMD EPYC).", "r²SCAN single point in our DFT code, 3 runs (152 to 183 atoms): 177 to 221 s each on 16 vCPUs (AMD EPYC)."]}